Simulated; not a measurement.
{"formula": "AgInGa4Te8", "space_group": "C2", "property": "refractive index and optical absorption", "method": {"name": "r²SCAN+rVV10 by independent particles, moved to HSE06's gap, without excitons, local fields, phonons or spin–orbit coupling", "program": "dft", "known_error": "In our tests on 54 crystals with direct gaps over 1.2 eV, it missed the refractive index measured below the gap by 3% on average, while Abbe numbers were about a quarter too high, and absorption near the edge was often only half the measured."}, "notes": ["If p, d or f levels of Te form a band edge, spin–orbit coupling mixes them, which can brighten a weak or forbidden transition, though not one that parity forbids, and can shrink the spread between polarisations.", "The onsets share the error of HSE06's gap. In our tests on 80 compounds of Cu or Ag, HSE06 missed the measured gap by 0.35 eV on average, and was usually too narrow.", "The remaining notes are on the crystal's structure and ground state.", "r²SCAN+rVV10 puts Cu's and Ag's filled d levels too high, so such a compound's gap is typically 0.6 to 1.1 eV too narrow, and can close.", "With spin–orbit coupling a gap in r²SCAN+rVV10 is usually too narrow, so it needn't be nearer the real one than the gap without."], "caution": "Some of these results are doubtful; see the notes after them.", "values": {"refractive_index_at_long_wavelengths": 3.07, "electronic_permittivity": 9.42, "refractive_index_at_589_nm": 3.81, "refractive_index_at_589_nm_by_polarisation": {"at 23° from a": 3.76, "at 23° from c": 3.79, "along b": 3.87}, "birefringence_at_long_wavelengths": 0.039, "birefringence_at_589_nm": 0.11, "abbe_number": null, "onset_of_direct_absorption_at_1_per_μm_eV": 1.65, "onset_above_band_gap_eV": 0.71, "onset_of_direct_absorption_at_10_per_μm_eV": 2.19, "direct_absorption_at_589_nm_per_μm": 6.5, "efficiency_of_an_ideal_solar_cell_0.5_μm_thick_by_direct_absorption_percent": 18.9}, "structure": {"cell": {"a": 8.652, "b": 11.828, "c": 8.65, "beta": 90.25}, "sites": [["Ag", "2a", 0, 0, 0], ["In", "2b", 0, 0.5052, 0.5], ["Ga", "2a", 0, 0.5145, 0], ["Ga", "2b", 0, 0.99, 0.5], ["Ga", "4c", 0.2379, 0.7528, 0.2463], ["Te", "4c", 0.0079, 0.366, 0.2352], ["Te", "4c", 0.0204, 0.8635, 0.7429], ["Te", "4c", 0.2319, 0.1395, 0.4861], ["Te", "4c", 0.2452, 0.6398, 0.9879]], "relaxed_in": "r²SCAN+rVV10", "starting_structure": "a guess, made by putting other elements into another crystal's structure, and relaxing or resizing it with learned potentials"}, "ground_state": {"method": "r²SCAN+rVV10", "program": "dft", "energy_above_hull_meV_per_atom": 0, "magnetic_order": "none"}, "notes_on_the_results": {"notes": ["Every transition is moved up by 0.37 eV, which makes the least direct gap 0.94 eV, as in HSE06. That is also its band gap.", "The transition across r²SCAN+rVV10's least direct gap, at Γ, is weak: its Kane energy 2|p|²/m is 0.39 eV, as a mean over polarisations. The first transition at that point whose mean Kane energy is 1 eV or more lies 0.95 eV higher.", "Direct absorption that is under 1 per μm, but can still matter in a thick piece, begins at the least direct gap of 0.94 eV.", "Some polarisation reaches 1 per μm at 1.58 eV, and at 1.87 eV all of them do, a spread of 0.29 eV. The first polarisation lies nearly perpendicular to the bc plane and the last along c, 83° apart.", "Up to 8 eV, the mean ε₂, smoothed, has a peak of 13 at 4.9 eV.", "Light of 589 nm lies above the direct gap, so the index there is the real part of a complex one, which we haven't tested and which can change fast with the wavelength. The mean index doesn't rise from 656 nm to 486, where it is 3.65 and 3.61, so it has no Abbe number.", "Sunlight (AM1.5G) offers 51.5 mA/cm² above the band gap of 0.94 eV, of which a film 500 nm thick on a mirror, with no reflection at its front, absorbs 32.1. With only the radiative loss of a perfect absorber with that gap, a film's efficiency would be 18.9%.", "Spin–orbit coupling, which is left out, narrows the least direct gap by 0.21 eV, and may move the onsets by as much. The absorption at 589 nm could then be much stronger."]}, "run_times": {"this_property": ["HSE06 single point with band energies (14 atoms, 45 k-points, bands at 4 k-points): 72 s on 32 vCPUs (AMD EPYC).", "HSE06 single point (14 atoms, 45 k-points): 3.7 min on 32 vCPUs (AMD EPYC).", "r²SCAN+rVV10 single point with independent-particle optics, 2 runs (14 atoms, 72 k-points): 32 s (1 k-point for the optics, 23 empty bands) and 10 min (77 empty bands) on 16 vCPUs (AMD EPYC).", "Together these used 5.5 vCPU-hours."]}}